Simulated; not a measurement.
{"material": "Mo₃Si on AlGaAs₂(110)", "family": "semiconductors under one contact", "design": {"semiconductor": "AlGaAs2", "face": "(110)", "contact": "Mo3Si"}, "name": "Mo₃Si on AlGaAs₂(110)", "semiconductor": "AlGaAs2", "semiconductor_face": "(110)", "contact": "Mo3Si", "contact_structure": "A15", "contact_space_group": "Pm-3n", "spin": "none, so any magnetic order is left out", "terminating_element": null, "segregated_element": null, "method": "Periodic cells of alternating semiconductor and contact, each with two interfaces and its own orientation of the contact, which takes the strain. The learned potential PET-MAD chose each cell's endings and arrangement. Our DFT code then relaxed all but the semiconductor's middle in r²SCAN (PAW, 480 eV). A barrier joins r²SCAN's Fermi level to the bulk's HSE06 band edges through the electrostatic potential in that middle, with spin–orbit coupling in the valence edge. It and the interface energy are means of the cell's two interfaces. The interface energy is against the bulk semiconductor and the strained contact, whose strain energy is the learned potential's, at the chemical potentials given, which are in the middle of any range that is left free, and against the pure element for any added atoms. That with no reservoir has each cell at the potentials that favour it least, of those that the two crystals allow with the difference between the two mixed elements held as given. A relaxation has settled once its forces are under 0.12 eV/Å and the next step promises under 0.03 eV, or once they are under 0.35 eV/Å and two steps have gained under 0.03 eV.", "check_against_measurements": {"summary": "The calculated electron barriers were compared with 84 published values, for cleanly laid metals and a few silicides on 16 semiconductors, and their difference between two semiconductors under one contact was 0.42 eV off (root mean square), or 0.38 eV without two partly finished cases. Diamond, SiC, GaN and ZnO were then set aside, as their barriers had been 0.6 to 1.2 eV off in separate checks of changing the contact, and on the other eleven it was 0.30 eV off, against 0.58 eV for predicting none, with barriers that were 0.16 eV too low on average, and nearly 0.4 eV on ZnS, ZnTe and CdTe. The difference between two contacts on one III–V crystal was worse than predicting none, and so was that between two nitrides or other such compounds on Si or Ge. On Ge, counting a later comparison, six of the seven contacts that were calculated under 0.35 eV measure 0.49 to 0.60. The ordered alloys, InAs, GaSb, AlSb, AlP, BP, BAs, BeTe, CdSe, the polar faces of CdS, compound contacts on any of these but Si and Ge, hole barriers, interface energies and the effect of changing the face are unchecked.", "properties": {"electron barrier": {"bar": "missed, with an error in a change of 0.42 eV, against a bar of 0.40 and 1.50 for predicting no change, once two partly finished cases are counted", "least_change_taken_as_resolved": "0.45 eV"}}, "failed": {"a barrier's change between two contacts on one III–V crystal": "an error in a change of 0.22 eV, against a bar of 0.40 and 0.17 for predicting no change", "a barrier's change between two nitrides or other such compounds on Si or Ge": "an error in a change of 0.36 eV, against a bar of 0.40 and 0.26 for predicting no change"}}, "notes": ["with one cell, the barrier is that of the arrangement found, and another search could give a different one", "arsenic's chemical potential is against its layers as r²SCAN relaxed them, which lie much further apart than in grey arsenic", "every interface is clean and at 0 K; the search lets the outer 3 to 4 Å of each crystal mix, which for a reactive metal can take up most or all of the contact, as that may be only 11 Å thick", "the search is short and can miss the lowest arrangement, and the barriers have no image lowering or band bending", "the k-mesh is shifted to leave out the zone's centre, so states at a band's very edge aren't sampled; a negative barrier means that the Fermi level lies in the band, and its size is rough", "VASP supplied the band edges' small steps from the k-mesh to the true extrema, and the spin–orbit shift", "the two mixed elements' chemical potentials differ as the energies of formation of AlAs and GaAs do, or as nearly as the contact allows", "AlGaAs₂ is an ordered crystal, which stands for the alloy with equal parts", "a parent compound's calculated gap is 0.2 to 0.4 eV too narrow, so this crystal's is probably narrower than the real alloy's"], "caution": "Some of these results are doubtful; see the notes after them.", "electron_barrier_eV": 0.85, "hole_barrier_eV": 0.89, "hse06_band_gap_eV": 1.74, "interface_energy_J_per_m2": 1.69, "interface_energy_with_no_reservoir_J_per_m2": 1.92, "values_are": "means over the cells", "cells_without_a_result": 0, "barrier_standard_error_eV": 0.14, "barrier_standard_error_is": "from the 0.14 eV by which such a contact's cells usually scatter", "chemical_potentials_against_the_elements_eV": {"Al": -0.79, "Ga": -0.45, "As": -0.45, "Mo": -0.22, "Si": -0.66}, "cells": [{"contact_face": "(110)", "contact_strains_percent": [0.7, 0.5], "area_angstrom2": 68.3, "formula": "Al18As42Ga21Mo48Si17", "electron_barrier_eV": 0.85, "hole_barrier_eV": 0.89, "interface_energy_J_per_m2": 1.69, "rough_electron_barriers_at_the_semiconductors_upper_and_lower_faces_from_the_field_in_its_middle_eV": [0.73, 0.96], "k_mesh": [4, 4, 1], "largest_force_eV_per_angstrom": 0.079, "relaxation_settled": true, "thickest_mixed_layer_angstrom": 0.0, "contact_atoms": 65, "contact_atoms_over_3.6_angstrom_from_the_semiconductors": 43, "structure_from_the_learned_potential": {"lattice_angstrom": [[4.015, 5.667, 0.0], [-8.029, 5.667, 0.0], [2.009, -1.738, 41.225]], "species": ["Mo", "Mo", "Mo", "Mo", "Si", "Si", "Si", "Si", "Mo", "Mo", "Mo", "Mo", "Si", "Mo", "Mo", "Mo", "Ga", "Ga", "As", "As", "As", "Ga", "Al", "As", "As", "Al", "As", "Al", "As", "As", "As", "Ga", "Ga", "Ga", "Al", "Al", "Al", "As", "As", "As", "Ga", "As", "Ga", "As", "Ga", "As", "Al", "Al", "Al", "As", "As", "As", "Ga", "As", "Ga", "As", "Ga", "As", "Al", "Al", "Al", "As", "As", "As", "Ga", "As", "Ga", "As", "Ga", "As", "Al", "Al", "Al", "As", "As", "As", "Ga", "As", "Ga", "As", "Ga", "As", "As", "As", "As", "Al", "Al", "Al", "Ga", "Ga", "Ga", "As", "As", "As", "As", "As", "As", "Mo", "Mo", "Mo", "Mo", "Mo", "Si", "Si", "Si", "Si", "Mo", "Mo", "Mo", "Mo", "Mo", "Mo", "Mo", "Mo", "Mo", "Mo", "Mo", "Mo", "Si", "Si", "Si", "Si", "Mo", "Mo", "Mo", "Mo", "Mo", "Mo", "Mo", "Mo", "Mo", "Mo", "Mo", "Mo", "Si", "Si", "Si", "Si", "Mo", "Mo", "Mo", "Mo", "Mo", "Mo", "Mo", "Mo"], "cartesian_positions_angstrom": [[-5.618, 4.491, -18.154], [-6.553, 7.414, -18.146], [-2.538, 4.603, -18.131], [-1.604, 1.685, -18.136], [-4.097, 6.741, -17.315], [-0.016, 3.828, -17.307], [-4.121, 10.949, -17.308], [-0.053, 7.995, -17.292], [-2.786, 8.79, -16.287], [-5.539, 8.925, -16.274], [-1.362, 5.972, -16.261], [1.404, 5.875, -16.256], [-4.117, 4.456, -16.004], [-6.066, 5.845, -15.78], [-2.069, 3.214, -15.777], [-0.035, 1.727, -15.687], [0.081, 4.31, -14.622], [-4.22, 10.518, -14.582], [-2.123, 7.353, -14.234], [-6.024, 7.695, -14.077], [1.99, 7.015, -14.036], [-4.028, 5.855, -13.914], [-2.003, 8.558, -12.083], [-4.011, 9.967, -12.084], [-0.005, 4.224, -12.074], [-1.992, 2.808, -12.013], [-3.984, 4.268, -12.03], [-6.003, 8.605, -11.816], [-2.009, 7.118, -10.077], [1.989, 7.075, -10.021], [-5.994, 7.052, -9.974], [-0.028, 5.685, -10.08], [-4.012, 11.356, -10.066], [-3.982, 5.652, -10.005], [-2.011, 8.502, -8.037], [-2.001, 2.831, -8.021], [-6.023, 8.513, -8.01], [-0.005, 4.253, -8.057], [-4.015, 9.919, -8.048], [-4.007, 4.231, -8.012], [-4.015, 5.667, -6.022], [-2.007, 7.089, -6.022], [4.015, 5.667, -6.022], [-6.022, 7.089, -6.022], [0.0, 5.667, -6.022], [-2.007, 1.422, -6.022], [-2.007, 8.5, -4.015], [2.007, 2.833, -4.015], [-2.007, 2.833, -4.015], [-4.015, 4.245, -4.015], [-4.015, 9.911, -4.015], [0.0, 4.245, -4.015], [-4.015, 5.667, -2.007], [-2.007, 7.089, -2.007], [4.015, 5.667, -2.007], [-6.022, 7.089, -2.007], [0.0, 5.667, -2.007], [-2.007, 1.422, -2.007], [-2.007, 8.5, 0.0], [-6.022, 8.5, 0.0], [-2.007, 2.833, 0.0], [-4.015, 4.245, 0.0], [-4.015, 9.911, 0.0], [0.0, 4.245, 0.0], [-4.015, 5.667, 2.007], [-2.007, 7.089, 2.007], [4.015, 5.667, 2.007], [-6.022, 7.089, 2.007], [0.0, 5.667, 2.007], [-2.007, 1.422, 2.007], [-2.007, 8.5, 4.015], [-6.022, 8.5, 4.015], [-2.007, 2.833, 4.015], [-4.015, 4.245, 4.015], [-4.015, 9.911, 4.015], [0.0, 4.245, 4.015], [-4.015, 5.667, 6.022], [-2.007, 7.089, 6.022], [4.015, 5.667, 6.022], [-6.022, 7.089, 6.022], [0.0, 5.667, 6.022], [-2.007, 1.422, 6.022], [-3.974, 9.901, 7.974], [-0.019, 4.22, 7.992], [-4.038, 4.223, 8.056], [-2.04, 2.83, 8.017], [-5.989, 8.497, 8.082], [-2.0, 8.444, 8.094], [-7.939, 5.89, 9.758], [-0.047, 5.738, 9.903], [-4.073, 5.661, 10.034], [1.972, 7.087, 10.056], [-5.937, 7.22, 10.222], [-2.09, 7.115, 10.299], [0.204, 3.659, 11.346], [-3.952, 9.863, 11.442], [-4.172, 4.074, 12.078], [-1.963, 2.742, 12.221], [-1.312, 5.676, 12.668], [-5.62, 8.525, 12.684], [1.279, 5.607, 12.725], [-2.529, 8.225, 12.681], [-4.105, 6.442, 13.644], [-4.076, 10.626, 13.734], [-0.059, 7.68, 13.708], [-0.066, 3.479, 13.799], [-5.581, 4.19, 14.417], [-2.588, 4.286, 14.432], [-1.583, 1.365, 14.464], [-6.549, 7.086, 14.485], [1.957, 4.241, 15.336], [-4.057, 8.504, 15.325], [-2.085, 7.038, 15.325], [-0.072, 5.615, 15.354], [-7.562, 5.651, 16.227], [-3.563, 2.818, 16.193], [-4.585, 5.647, 16.174], [-0.582, 2.786, 16.239], [-6.075, 7.78, 17.051], [-2.077, 4.931, 17.061], [-2.054, 9.187, 17.034], [1.945, 6.346, 17.07], [-3.571, 7.061, 17.908], [0.445, 4.223, 17.934], [-4.576, 9.888, 17.922], [-0.564, 7.064, 17.918], [-6.08, 5.643, 18.778], [-2.069, 2.808, 18.794], [-4.076, 4.227, 18.777], [-0.06, 1.392, 18.79], [-5.581, 8.472, 19.657], [-1.563, 5.645, 19.658], [-2.569, 8.48, 19.645], [1.446, 5.642, 19.666], [-4.072, 10.602, 20.501], [-0.061, 7.762, 20.502], [-4.075, 6.356, 20.495], [-0.06, 3.525, 20.513], [-5.564, 4.234, 21.373], [-1.557, 1.399, 21.382], [-6.6, 7.051, 21.382], [-2.578, 4.218, 21.369], [-4.075, 8.479, 22.213], [-0.064, 5.641, 22.267], [-2.076, 7.068, 22.216], [1.95, 4.217, 22.236]]}, "structure_relaxed_in_r2scan": {"lattice_angstrom": [[4.015, 5.667, 0.0], [-8.029, 5.667, 0.0], [1.978, -1.73, 41.218]], "species": ["Mo", "Mo", "Mo", "Mo", "Si", "Si", "Si", "Si", "Mo", "Mo", "Mo", "Mo", "Si", "Mo", "Mo", "Mo", "Ga", "Ga", "As", "As", "As", "Ga", "Al", "As", "As", "Al", "As", "Al", "As", "As", "As", "Ga", "Ga", "Ga", "Al", "Al", "Al", "As", "As", "As", "Ga", "As", "Ga", "As", "Ga", "As", "Al", "Al", "Al", "As", "As", "As", "Ga", "As", "Ga", "As", "Ga", "As", "Al", "Al", "Al", "As", "As", "As", "Ga", "As", "Ga", "As", "Ga", "As", "Al", "Al", "Al", "As", "As", "As", "Ga", "As", "Ga", "As", "Ga", "As", "As", "As", "As", "Al", "Al", "Al", "Ga", "Ga", "Ga", "As", "As", "As", "As", "As", "As", "Mo", "Mo", "Mo", "Mo", "Mo", "Si", "Si", "Si", "Si", "Mo", "Mo", "Mo", "Mo", "Mo", "Mo", "Mo", "Mo", "Mo", "Mo", "Mo", "Mo", "Si", "Si", "Si", "Si", "Mo", "Mo", "Mo", "Mo", "Mo", "Mo", "Mo", "Mo", "Mo", "Mo", "Mo", "Mo", "Si", "Si", "Si", "Si", "Mo", "Mo", "Mo", "Mo", "Mo", "Mo", "Mo", "Mo"], "cartesian_positions_angstrom": [[-5.585, 4.478, -18.138], [-6.535, 7.402, -18.13], [-2.501, 4.606, -18.129], [-1.571, 1.683, -18.139], [-4.069, 6.705, -17.312], [0.018, 3.83, -17.32], [-4.101, 10.946, -17.32], [-0.014, 8.01, -17.297], [-2.752, 8.803, -16.282], [-5.476, 8.908, -16.315], [-1.376, 5.962, -16.286], [1.413, 5.88, -16.307], [-4.084, 4.437, -15.973], [-6.042, 5.83, -15.77], [-2.037, 3.207, -15.785], [-0.015, 1.721, -15.697], [0.068, 4.391, -14.56], [-4.218, 10.508, -14.528], [-2.14, 7.323, -14.224], [-6.038, 7.768, -14.118], [1.961, 6.993, -14.053], [-4.087, 5.858, -13.892], [-2.02, 8.546, -12.085], [-4.02, 9.97, -12.058], [-0.027, 4.224, -12.049], [-2.013, 2.796, -12.043], [-4.002, 4.259, -12.022], [-6.012, 8.603, -11.816], [-2.018, 7.114, -10.072], [1.982, 7.082, -10.024], [-6.004, 7.047, -9.97], [-0.032, 5.69, -10.065], [-4.027, 11.362, -10.049], [-3.99, 5.648, -10.007], [-2.016, 8.503, -8.04], [-2.006, 2.831, -8.026], [-6.024, 8.514, -8.014], [-0.008, 4.258, -8.049], [-4.018, 9.926, -8.04], [-4.011, 4.237, -8.009], [-4.015, 5.667, -6.022], [-2.007, 7.089, -6.022], [4.015, 5.667, -6.022], [-6.022, 7.089, -6.022], [0.0, 5.667, -6.022], [-2.007, 1.422, -6.022], [-2.007, 8.5, -4.015], [2.007, 2.833, -4.015], [-2.007, 2.833, -4.015], [-4.015, 4.245, -4.015], [-4.015, 9.911, -4.015], [0.0, 4.245, -4.015], [-4.015, 5.667, -2.007], [-2.007, 7.089, -2.007], [4.015, 5.667, -2.007], [-6.022, 7.089, -2.007], [0.0, 5.667, -2.007], [-2.007, 1.422, -2.007], [-2.007, 8.5, 0.0], [-6.022, 8.5, 0.0], [-2.007, 2.833, 0.0], [-4.015, 4.245, 0.0], [-4.015, 9.911, 0.0], [0.0, 4.245, 0.0], [-4.015, 5.667, 2.007], [-2.007, 7.089, 2.007], [4.015, 5.667, 2.007], [-6.022, 7.089, 2.007], [0.0, 5.667, 2.007], [-2.007, 1.422, 2.007], [-2.007, 8.5, 4.015], [-6.022, 8.5, 4.015], [-2.007, 2.833, 4.015], [-4.015, 4.245, 4.015], [-4.015, 9.911, 4.015], [0.0, 4.245, 4.015], [-4.015, 5.667, 6.022], [-2.007, 7.089, 6.022], [4.015, 5.667, 6.022], [-6.022, 7.089, 6.022], [0.0, 5.667, 6.022], [-2.007, 1.422, 6.022], [-3.975, 9.913, 7.98], [-0.015, 4.223, 7.981], [-4.038, 4.223, 8.039], [-2.039, 2.834, 8.021], [-5.987, 8.502, 8.092], [-1.999, 8.439, 8.101], [-7.934, 5.922, 9.768], [-0.048, 5.729, 9.912], [-4.081, 5.66, 10.026], [1.955, 7.094, 10.05], [-5.928, 7.241, 10.227], [-2.096, 7.108, 10.294], [0.208, 3.671, 11.341], [-4.007, 9.907, 11.458], [-4.156, 4.095, 12.044], [-1.949, 2.71, 12.256], [-1.294, 5.678, 12.642], [-5.606, 8.463, 12.691], [1.286, 5.681, 12.694], [-2.52, 8.243, 12.674], [-4.09, 6.414, 13.615], [-4.064, 10.66, 13.715], [-0.087, 7.687, 13.694], [-0.065, 3.493, 13.803], [-5.572, 4.165, 14.379], [-2.57, 4.292, 14.398], [-1.614, 1.354, 14.495], [-6.55, 7.091, 14.409], [1.963, 4.243, 15.329], [-4.053, 8.506, 15.312], [-2.08, 7.044, 15.342], [-0.065, 5.622, 15.37], [-7.557, 5.656, 16.218], [-3.578, 2.832, 16.183], [-4.572, 5.642, 16.154], [-0.562, 2.785, 16.24], [-6.07, 7.772, 17.023], [-2.082, 4.924, 17.053], [-2.062, 9.186, 17.03], [1.943, 6.352, 17.073], [-3.592, 7.05, 17.898], [0.442, 4.223, 17.921], [-4.574, 9.904, 17.904], [-0.56, 7.07, 17.9], [-6.081, 5.641, 18.768], [-2.068, 2.804, 18.787], [-4.077, 4.223, 18.77], [-0.056, 1.389, 18.785], [-5.583, 8.462, 19.626], [-1.577, 5.638, 19.652], [-2.568, 8.49, 19.627], [1.455, 5.658, 19.659], [-4.079, 10.602, 20.499], [-0.065, 7.763, 20.484], [-4.07, 6.35, 20.499], [-0.061, 3.526, 20.496], [-5.574, 4.238, 21.344], [-1.565, 1.41, 21.373], [-6.585, 7.06, 21.354], [-2.57, 4.209, 21.369], [-4.069, 8.477, 22.202], [-0.061, 5.649, 22.239], [-2.06, 7.071, 22.208], [1.945, 4.217, 22.217]]}}], "notes_on_the_results": {"notes": ["in cell 1 the two interfaces together are rich in the semiconductor's anions, as the search could choose among a face's endings and add atoms; a real contact with fewer to draw on could have another barrier", "the search could add or remove atoms at the chemical potentials given, as if from a reservoir, and the interface energy includes what that gained; had the two crystals been their only source, with pure elements left over or the alloy's proportions shifted, the same cells would give 1.92 J/m², or less if those elements reacted in turn"]}, "run_times": ["structure search with the learned potential PET-MAD (146 atoms): 593 s on 16 vCPUs (Intel Xeon).", "r²SCAN relaxation in our DFT code (146 atoms): 245 s on 16 vCPUs (Intel Xeon).", "r²SCAN single point in our DFT code (146 atoms): 1,575 s on 16 vCPUs (Intel Xeon)."]}